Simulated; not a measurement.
{"formula": "Dy2Mo3Si4", "space_group": "P2_1/c", "property": "surface energy and work function", "of": {"face": "(0 0 1)", "terminations": ["Mo, with Dy at 0.40 Å beneath it as cut", "Dy, with 2 Si at 0.43 Å beneath it as cut"]}, "method": {"name": "r²SCAN on a slab", "program": "our DFT code", "known_error": "In our r²SCAN tests, work functions were 0.2 eV too low on average and up to 0.7 (37 faces of 16 crystals), and five elements' mean surface energies within 21% of measurement; compounds' are untested."}, "notes": ["The surface stress is rough: in our test on one face of a metal, it went from 0.8 to 1.9 N/m with the mesh and the thickness.", "The slab's two sides differ, so its energy and stress are their means, and any pair of numbers is in the order of the terminations.", "The slab is bare and stoichiometric. A learned potential (PET-OMat) chose its cut and starting positions, from which r²SCAN relaxed it, with its middle held. A reconstruction may have been missed, and no other thickness was tried.", "The remaining notes are on the crystal's structure and ground state.", "Dy is calculated as trivalent, with its 4f electrons held in the core, so their moment and levels are left out. Its PAW file is pslibrary's, regenerated with an added f projector that was set by agreement with VASP."], "caution": "The crystal's structure or ground state is in some doubt; see the notes after the results.", "values": {"mean_surface_energy_J_per_m2": 2.22, "work_function_eV": [3.51, 3.44], "mean_tensile_surface_stress_averaged_over_directions_N_per_m": 2.2, "outer_atoms_move_out_from_slab_middle_A": [{"Mo": -0.29}, {"Dy": 0.0}]}, "structure": {"cell": {"a": 6.84, "b": 6.902, "c": 6.726, "beta": 108.89}, "sites": [["Dy", "4e", 0.3089, 0.1698, 0.4376], ["Mo", "2a", 0, 0, 0], ["Mo", "4e", 0.2498, 0.6628, 0.2513], ["Si", "4e", 0.0051, 0.6312, 0.8724], ["Si", "4e", 0.4099, 0.5451, 0.6313]], "relaxed_in": "r²SCAN", "starting_structure": "a calculated one from the Materials Project", "slab": {"atoms": 36, "thickness_A": 12.7, "surface_cell": {"a": 6.84, "b": 6.9, "gamma": 90.0}}}, "ground_state": {"method": "r²SCAN", "program": "our DFT code", "energy_above_hull_meV_per_atom": 5, "magnetic_order_without_4f_moments": "none"}, "notes_on_the_results": {"notes": ["The cut breaks 14.8 Mo–Si (2.57 to 2.69 Å), 12.7 Dy–Mo (3.23 to 3.28 Å), 12.7 Dy–Si (2.84 to 3.04 Å), 6.4 Dy–Dy (3.41 to 3.54 Å), 4.2 Mo–Mo (2.97 to 3.05 Å) and 4.2 Si–Si (2.51 to 2.54 Å) bonds per nm², for the two new faces together.", "Another cut of this face gives 2.2 J/m².", "The remaining notes are on the crystal's structure and ground state.", "The crystal lies 5 meV per atom above another structure of this formula, one built by analogy with a form of Lu₂Mo₃Si₄, in space group Pnma."]}, "run_times": {"this_property": ["The learned potential PET-OMat, first guess at the structure, which DFT may not use (18 atoms): 12 s on 4 vCPUs (AMD EPYC).", "The learned potential PET-OMat, screening and relaxations of candidate slabs, 3 runs (at most 112 atoms): from 72 s (1 face) to 6.3 min (15 faces) on 16 vCPUs (AMD EPYC), summing to 9.0 min.", "Our DFT code, r²SCAN relaxation in a fixed cell, 4 runs (cell with vacuum): from 38 s (36 atoms, 36 k-points, 6 steps) to 3.4 min (36 atoms, 36 k-points, 7 steps) on 16 vCPUs, summing to 7.0 min.", "Our DFT code, r²SCAN single point, 8 runs: from 22 s (18 atoms, 720 k-points) to 3.7 min (36 atoms, 64 k-points, cell with vacuum) on 16 vCPUs, summing to 11 min.", "Together these used 7.1 vCPU-hours.", "These runs were for 4 cuts of its faces together."]}}